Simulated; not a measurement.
{"formula": "Mn11Fe(PO4)12", "space_group": "Pm", "property": "electric field gradients and quadrupole couplings", "method": {"name": "r²SCAN+U (U = 1.7 eV on Mn and 2.5 eV on Fe)", "program": "dft", "known_error": "In our tests on 74 crystals, none a known magnet or with a U, 83 quadrupole couplings lay typically 10% from the measured ones, but small ones can be far off, and in four salts with nearly degenerate d orbitals Fe's Mössbauer splittings were mostly 1.6 to 3 times too large."}, "notes": ["The gradients are for atoms at rest. Vzz is the tensor's principal value of largest size. A coupling is the size of eQVzz/h, for the isotope's tabulated quadrupole moment Q (Stone, IAEA, INDC(NDS)-0833, 2021). A site's number counts its element's sites in the structure's order.", "The gradients are those of the magnetic state, whose order, uneven filling of the orbitals or slight distortion can give a site a gradient or an asymmetry that the structure's symmetry forbids. Where it makes a site's atoms differ, the largest is given. An NQR line leaves out the hyperfine field of that order, which would split it.", "The remaining notes are on the crystal's structure and ground state.", "In our tests on oxides, the gap in r²SCAN with a U missed measured ones by 0.5 eV on average, and was about as often too wide as too narrow.", "r²SCAN+U can choose the wrong magnetic order, or give one to a crystal that really has none."], "caution": "Some of these results are doubtful; see the notes after them.", "structure": {"cell": {"a": 4.809, "b": 17.786, "c": 9.69, "beta": 90.12}, "sites": [["Mn", "1a", 0, 0, 0], ["Mn", "1a", 0.3321, 0, 0.4999], ["Mn", "1b", 0.5018, 0.5, 0.9286], ["Mn", "2c", 0.0023, 0.334, 0.9997], ["Mn", "2c", 0.3383, 0.3335, 0.4986], ["Mn", "2c", 0.5002, 0.1669, 0.9267], ["Mn", "2c", 0.8325, 0.1671, 0.4259], ["Fe", "1b", 0.8622, 0.5, 0.4373], ["P", "1a", 0.5173, 0, 0.8111], ["P", "1a", 0.8147, 0, 0.3107], ["P", "1b", 0.0254, 0.5, 0.1161], ["P", "1b", 0.316, 0.5, 0.6218], ["P", "2c", 0.0183, 0.167, 0.1156], ["P", "2c", 0.316, 0.1672, 0.6152], ["P", "2c", 0.5195, 0.3334, 0.8109], ["P", "2c", 0.817, 0.3349, 0.3113], ["O", "1a", 0.129, 0, 0.3358], ["O", "1a", 0.2033, 0, 0.8362], ["O", "1a", 0.565, 0, 0.6552], ["O", "1a", 0.7665, 0, 0.1548], ["O", "1b", 0.0761, 0.5, 0.2706], ["O", "1b", 0.2571, 0.5, 0.7764], ["O", "1b", 0.6257, 0.5, 0.5976], ["O", "1b", 0.7111, 0.5, 0.0903], ["O", "2c", 0.0667, 0.1671, 0.2716], ["O", "2c", 0.1319, 0.3344, 0.336], ["O", "2c", 0.1645, 0.0993, 0.0462], ["O", "2c", 0.165, 0.2344, 0.0461], ["O", "2c", 0.1705, 0.4324, 0.0454], ["O", "2c", 0.1648, 0.4332, 0.5486], ["O", "2c", 0.1689, 0.0997, 0.5452], ["O", "2c", 0.1698, 0.235, 0.5459], ["O", "2c", 0.2054, 0.3333, 0.8357], ["O", "2c", 0.268, 0.1668, 0.771], ["O", "2c", 0.5677, 0.3337, 0.6549], ["O", "2c", 0.6299, 0.1672, 0.5899], ["O", "2c", 0.6668, 0.4009, 0.8802], ["O", "2c", 0.6644, 0.0676, 0.8807], ["O", "2c", 0.666, 0.2657, 0.8802], ["O", "2c", 0.6685, 0.0676, 0.3803], ["O", "2c", 0.6709, 0.267, 0.3805], ["O", "2c", 0.704, 0.167, 0.0907], ["O", "2c", 0.6728, 0.4025, 0.3823], ["O", "2c", 0.7694, 0.3349, 0.1553]], "relaxed_in": "r²SCAN+U (U = 1.7 eV on Mn and 2.5 eV on Fe)", "starting_structure": "a calculated one from the Materials Project"}, "values": {"sites": {"Mn1": {"Vzz_1e21_V_per_m2": 2.14, "asymmetry": 0.87, "Vzz_axis": "towards a neighbouring O", "isotope": "55Mn", "quadrupole_coupling_size_MHz": 17.1, "highest_NQR_line_MHz": 4.6}, "Mn2": {"Vzz_1e21_V_per_m2": -1.84, "asymmetry": 0.95, "Vzz_axis": "along b", "isotope": "55Mn", "quadrupole_coupling_size_MHz": 14.7, "highest_NQR_line_MHz": 3.91}, "Mn3": {"Vzz_1e21_V_per_m2": 2.45, "asymmetry": 0.75, "Vzz_axis": "towards a neighbouring O", "isotope": "55Mn", "quadrupole_coupling_size_MHz": 19.6, "highest_NQR_line_MHz": 5.4}, "Mn4": {"Vzz_1e21_V_per_m2": 2.41, "asymmetry": 0.78, "Vzz_axis": "towards a neighbouring O", "isotope": "55Mn", "quadrupole_coupling_size_MHz": 19.2, "highest_NQR_line_MHz": 5.27}, "Mn5": {"Vzz_1e21_V_per_m2": 1.83, "asymmetry": 0.92, "Vzz_axis": "towards a neighbouring O", "isotope": "55Mn", "quadrupole_coupling_size_MHz": 14.6, "highest_NQR_line_MHz": 3.92}, "Mn6": {"Vzz_1e21_V_per_m2": 2.13, "asymmetry": 0.88, "Vzz_axis": "towards a neighbouring O", "isotope": "55Mn", "quadrupole_coupling_size_MHz": 17.0, "highest_NQR_line_MHz": 4.58}, "Mn7": {"Vzz_1e21_V_per_m2": -1.9, "asymmetry": 0.97, "Vzz_axis": "along b", "isotope": "55Mn", "quadrupole_coupling_size_MHz": 15.1, "highest_NQR_line_MHz": 4.03}, "Fe": {"Vzz_1e21_V_per_m2": -7.8, "asymmetry": 0.97}, "P1": {"Vzz_1e21_V_per_m2": -0.77, "asymmetry": 0.05}, "P2": {"Vzz_1e21_V_per_m2": -0.81, "asymmetry": 0.04}, "P3": {"Vzz_1e21_V_per_m2": -1.43, "asymmetry": 0.15}, "P4": {"Vzz_1e21_V_per_m2": 1.83, "asymmetry": 0.5}, "P5": {"Vzz_1e21_V_per_m2": -0.78, "asymmetry": 0.07}, "P6": {"Vzz_1e21_V_per_m2": -0.82, "asymmetry": 0.07}, "P7": {"Vzz_1e21_V_per_m2": -0.69, "asymmetry": 0.11}, "P8": {"Vzz_1e21_V_per_m2": -0.95, "asymmetry": 0.28}, "O1": {"Vzz_1e21_V_per_m2": 9.89, "asymmetry": 0.62, "isotope": "17O", "quadrupole_coupling_size_MHz": 6.12, "highest_NQR_line_MHz": 1.72}, "O2": {"Vzz_1e21_V_per_m2": 9.91, "asymmetry": 0.62, "isotope": "17O", "quadrupole_coupling_size_MHz": 6.14, "highest_NQR_line_MHz": 1.73}, "O3": {"Vzz_1e21_V_per_m2": 10.2, "asymmetry": 0.44, "isotope": "17O", "quadrupole_coupling_size_MHz": 6.34, "highest_NQR_line_MHz": 1.84}, "O4": {"Vzz_1e21_V_per_m2": 10.2, "asymmetry": 0.44, "isotope": "17O", "quadrupole_coupling_size_MHz": 6.34, "highest_NQR_line_MHz": 1.84}, "O5": {"Vzz_1e21_V_per_m2": 9.51, "asymmetry": 0.23, "isotope": "17O", "quadrupole_coupling_size_MHz": 5.88, "highest_NQR_line_MHz": 1.75}, "O6": {"Vzz_1e21_V_per_m2": 9.88, "asymmetry": 0.4, "isotope": "17O", "quadrupole_coupling_size_MHz": 6.12, "highest_NQR_line_MHz": 1.78}, "O7": {"Vzz_1e21_V_per_m2": 9.11, "asymmetry": 0.29, "isotope": "17O", "quadrupole_coupling_size_MHz": 5.64, "highest_NQR_line_MHz": 1.66}, "O8": {"Vzz_1e21_V_per_m2": 10.1, "asymmetry": 0.58, "isotope": "17O", "quadrupole_coupling_size_MHz": 6.25, "highest_NQR_line_MHz": 1.77}, "O9": {"Vzz_1e21_V_per_m2": 10.2, "asymmetry": 0.45, "isotope": "17O", "quadrupole_coupling_size_MHz": 6.33, "highest_NQR_line_MHz": 1.83}, "O10": {"Vzz_1e21_V_per_m2": 10.0, "asymmetry": 0.6, "isotope": "17O", "quadrupole_coupling_size_MHz": 6.2, "highest_NQR_line_MHz": 1.75}, "O11": {"Vzz_1e21_V_per_m2": 8.65, "asymmetry": 0.84, "isotope": "17O", "quadrupole_coupling_size_MHz": 5.35, "highest_NQR_line_MHz": 1.45}, "O12": {"Vzz_1e21_V_per_m2": 8.62, "asymmetry": 0.84, "isotope": "17O", "quadrupole_coupling_size_MHz": 5.34, "highest_NQR_line_MHz": 1.45}, "O13": {"Vzz_1e21_V_per_m2": 8.58, "asymmetry": 0.91, "isotope": "17O", "quadrupole_coupling_size_MHz": 5.31, "highest_NQR_line_MHz": 1.43}, "O14": {"Vzz_1e21_V_per_m2": -8.37, "asymmetry": 0.9, "isotope": "17O", "quadrupole_coupling_size_MHz": 5.18, "highest_NQR_line_MHz": 1.39}, "O15": {"Vzz_1e21_V_per_m2": 8.68, "asymmetry": 0.86, "isotope": "17O", "quadrupole_coupling_size_MHz": 5.37, "highest_NQR_line_MHz": 1.45}, "O16": {"Vzz_1e21_V_per_m2": 8.73, "asymmetry": 0.84, "isotope": "17O", "quadrupole_coupling_size_MHz": 5.4, "highest_NQR_line_MHz": 1.47}, "O17": {"Vzz_1e21_V_per_m2": 9.94, "asymmetry": 0.62, "isotope": "17O", "quadrupole_coupling_size_MHz": 6.15, "highest_NQR_line_MHz": 1.73}, "O18": {"Vzz_1e21_V_per_m2": 10.3, "asymmetry": 0.44, "isotope": "17O", "quadrupole_coupling_size_MHz": 6.35, "highest_NQR_line_MHz": 1.84}, "O19": {"Vzz_1e21_V_per_m2": 10.3, "asymmetry": 0.43, "isotope": "17O", "quadrupole_coupling_size_MHz": 6.39, "highest_NQR_line_MHz": 1.85}, "O20": {"Vzz_1e21_V_per_m2": 9.91, "asymmetry": 0.62, "isotope": "17O", "quadrupole_coupling_size_MHz": 6.13, "highest_NQR_line_MHz": 1.73}, "O21": {"Vzz_1e21_V_per_m2": 8.59, "asymmetry": 0.85, "isotope": "17O", "quadrupole_coupling_size_MHz": 5.32, "highest_NQR_line_MHz": 1.44}, "O22": {"Vzz_1e21_V_per_m2": 8.63, "asymmetry": 0.85, "isotope": "17O", "quadrupole_coupling_size_MHz": 5.34, "highest_NQR_line_MHz": 1.45}, "O23": {"Vzz_1e21_V_per_m2": 8.63, "asymmetry": 0.84, "isotope": "17O", "quadrupole_coupling_size_MHz": 5.34, "highest_NQR_line_MHz": 1.45}, "O24": {"Vzz_1e21_V_per_m2": 8.65, "asymmetry": 0.84, "isotope": "17O", "quadrupole_coupling_size_MHz": 5.36, "highest_NQR_line_MHz": 1.45}, "O25": {"Vzz_1e21_V_per_m2": 8.65, "asymmetry": 0.85, "isotope": "17O", "quadrupole_coupling_size_MHz": 5.35, "highest_NQR_line_MHz": 1.45}, "O26": {"Vzz_1e21_V_per_m2": 9.89, "asymmetry": 0.62, "isotope": "17O", "quadrupole_coupling_size_MHz": 6.12, "highest_NQR_line_MHz": 1.72}, "O27": {"Vzz_1e21_V_per_m2": 8.32, "asymmetry": 0.8, "isotope": "17O", "quadrupole_coupling_size_MHz": 5.15, "highest_NQR_line_MHz": 1.41}, "O28": {"Vzz_1e21_V_per_m2": 10.3, "asymmetry": 0.43, "isotope": "17O", "quadrupole_coupling_size_MHz": 6.38, "highest_NQR_line_MHz": 1.85}}}, "ground_state": {"method": "r²SCAN+U", "program": "dft", "energy_above_hull_meV_per_atom": 15, "magnetic_order": "ferrimagnetic", "kind_of_order_is_decided_in_this_method": false}, "notes_on_the_results": {"notes": ["By Löwdin's projections, Mn1's d orbitals hold 4.95 electrons, and dxy + dx²−y² − (dxz + dyz)/2 − dz² is +0.40, with z along the axis of Vzz; Mn3's d orbitals hold 4.95 electrons, and dxy + dx²−y² − (dxz + dyz)/2 − dz² is +0.41, with z along the axis of Vzz; Mn4's d orbitals hold 4.95 electrons, and dxy + dx²−y² − (dxz + dyz)/2 − dz² is +0.40, with z along the axis of Vzz. These counts move charge from anions to cations, so they compare only between sites with like neighbours, and to about 0.03 electron. A positive imbalance makes Vzz more positive, but uneven p orbitals, which aren't counted, often outweigh it.", "Where the asymmetry is near 1, Vzz's sign and axis say little.", "The remaining notes are on the crystal's structure and ground state.", "The magnetic order is undecided, since the lowest states are too close to rank with confidence.", "The electrons with a U may settle in several states, and this is the lowest that a search found in this cell."]}, "run_times": {"this_property": ["r²SCAN+U single point with electric field gradients (72 atoms, 56 k-points, spin-polarised): 6.9 min on 16 vCPUs (AMD EPYC).", "r²SCAN+U single point (72 atoms, 56 k-points, spin-polarised): 9.7 min on 16 vCPUs (AMD EPYC).", "Together these used 4.4 vCPU-hours."]}}